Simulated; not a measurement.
{"formula": "Tl3SnV2F9", "space_group": "P-3m1", "property": "magnetic ground state among collinear orders", "method": {"name": "r²SCAN+U (U = 1 eV on V)", "program": "dft", "known_error": "On oxides and halides with a U in our tests, it told rightly whether a magnet has a net moment or is an antiferromagnet in 158 of 184, missed measured ordered moments by 0.3 μB on average, and gave an order to 10 of 11 that really have none. Its competing phases and elements may have used any of our builds. Put on one zero, their energies agreed within 0.13 meV per atom in nine of ten, but about one magnetic run in fifty ended in another state."}, "notes": ["The moments are spins alone, and a site's is that within a sphere whose radius is about 0.4 of its atom's shortest bond.", "The values with spin–orbit coupling rest on a further run, with no atom moved and the spins started along c. All the others leave it out.", "In our tests on five chlorides and bromides, the gap in r²SCAN with a U was up to 1.5 eV too narrow. We have tested no fluoride, whose gap may be several eV too narrow.", "With spin–orbit coupling a gap in r²SCAN+U is usually too narrow, so it needn't be nearer the real one than the gap without."], "caution": "Some of these results are doubtful; see the notes after them.", "values": {"magnetic_order": "antiferromagnetic", "kind_of_order_is_decided_in_this_method": true, "net_moment_μB_per_formula_unit": 0.0, "site_moments_μB": {"V": [2.24, -2.24]}, "with_spin_orbit": {"sizes_of_spin_moments_μB": {"V": 2.24}}, "without_it_on_the_same_k_points": {"sizes_of_spin_moments_μB": {"V": 2.24}}, "list_of_orders": [{"order": "the ground state's order (spins opposed in all of the V–V pairs at 4.22 Å and all at 6.39 Å)", "energy_meV_per_magnetic_atom": -13.2}, {"order": "spins opposed in all of the V–V pairs at 4.22 Å and none at 6.39 Å", "energy_meV_per_magnetic_atom": -13.0}, {"order": "spins opposed in 2/3 of the V–V pairs at 4.22 Å and 1/3 at 6.39 Å", "energy_meV_per_magnetic_atom": -8.7}, {"order": "spins opposed in 2/3 of the V–V pairs at 4.22 Å and 2/3 at 6.39 Å", "energy_meV_per_magnetic_atom": -8.5}, {"order": "parallel spins", "energy_meV_per_magnetic_atom": 0}]}, "structure": {"cell": {"a": 6.077, "c": 7.689}, "sites": [["Tl", "1a", 0, 0, 0], ["Tl", "2d", "1/3", "2/3", 0.3051], ["Sn", "1b", 0, 0, 0.5], ["V", "2d", "1/3", "2/3", 0.8479], ["F", "3e", 0.5, 0, 0], ["F", "6i", 0.1735, 0.8265, 0.6931]], "relaxed_in": "r²SCAN+U (U = 1 eV on V)", "starting_structure": "a calculated one from the Alexandria database"}, "ground_state": {"method": "r²SCAN+U", "program": "dft", "energy_above_hull_meV_per_atom": 90}, "notes_on_the_results": {"notes": ["By their coarse meshes of k-points, the list's energies can be several meV off.", "Spins are opposed in all of the V–V pairs at 4.22 Å and in none at 6.08 Å. The spins form alternating (001) layers, 2.3 to 5.4 Å apart. The pairs that F bridges at over 140° are V–F–V at 4.22 Å (180°), all opposed.", "This is the lowest state found from nine collinear starts. The list's distances and energies, per V, are from rougher runs with fewer k-points, on the structure relaxed from parallel spins. With the two compared states relaxed and with the full k-points, this state lies 13.4 meV per V below parallel spins. The list leaves out further states, from −4.3 up."]}}